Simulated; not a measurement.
{"material": "In(101) on TeO₂(101) (paratellurite structure)", "family": "metal films on ceramics with which they would react", "design": {"metal": "In(101)", "substrate": "TeO2(101)"}, "interface": "In(101) on TeO₂(101) (paratellurite structure)", "metal_structure": "body-centred tetragonal", "model": "A clean film on a clean face, at 0 K. It is strained to a common cell with at least six of its atoms to a layer, and never to a smaller one or a multiple of that, even where the two lattices match, so it usually meets the face at many different sites. The work of adhesion is the work to part them, or twice the metal's surface energy if that is less. The contact angle follows from it by the Young–Dupré equation.", "method": "r²SCAN+rVV10 with PAW at 450 eV, in the DFT code. The learned potential PET-MAD searched for the face's reconstruction and the film's placing, and DFT relaxed the lowest that it found, with the ceramic's lower half held and the film's outer layers rigid. There is no dipole correction. Each material's crystal and surface energy, and an insulator's band edges, were calculated once beforehand, and aren't among this design's timed runs.", "check_against_measurements": {"summary": "This method failed its check. On 45 pairs that would react, changes in the work of adhesion were 1.3 J/m² from those of liquid drops, mostly read at second hand, where 0.45 was allowed and predicting none gives 0.94. Under half of the large changes had the right sign. The drops' works were divided by 0.78, for temperature. A real drop lies on the products of its reaction, while this film lies on the unreacted crystal. The angle was not scored, and the height and any barrier are unchecked.", "properties": {}}, "caution": "Some of these results are doubtful; see the notes after them.", "work_of_adhesion_J_per_m2": 0.52, "work_to_part_J_per_m2": 0.52, "work_to_part_before_sides_relax_J_per_m2": 1.13, "work_to_part_by_PET_MAD_J_per_m2": 0.36, "given_back_as_sides_relax_J_per_m2": {"film": 0.21, "ceramic": 0.39}, "contact_angle_degrees": 89, "metal_surface_energy_J_per_m2": 0.52, "ceramic_surface_energy_mean_of_both_faces_J_per_m2": 0.53, "first_layer_above_highest_ceramic_atom_angstrom": 2.2, "first_layer_to_nearest_ceramic_atom": {"In–Te": {"least_angstrom": 3.05, "mean_angstrom": 3.54, "film_atoms": 9, "film_atoms_near_the_least": 2, "near_means_within_angstrom": 0.35}, "In–O": {"least_angstrom": 2.17, "mean_angstrom": 3.03, "film_atoms": 9, "film_atoms_near_the_least": 4, "near_means_within_angstrom": 0.35}}, "in_the_top_angstrom_of_a_cell_of_the_bare_face": "3 O and 2 Te", "area_angstrom2": 86.3, "film_principal_strains": [0.0205, -0.0113], "angle_as_laid_between_film_shortest_in_plane_bond_and_face_shortest_repeat_degrees": 0.0, "k_mesh": [3, 3, 1], "electron_barrier_with_HSE06_edges_eV": 1.37, "ceramic_HSE06_gap_on_its_mesh_eV": 4.25, "barrier_range_over_the_middle_atoms_eV": 0.38, "barrier_definition": "The bulk's HSE06 conduction edge, lined up on the electrostatic potential at the slab's middle atoms, less the slab's r²SCAN+rVV10 Fermi level. The range is the span of those atoms' line-ups. That span is between single sites of a thin, relaxed slab, and isn't the mean's error. In 173 test designs the innermost atoms alone moved the mean by at most about 0.25 eV.", "bulk_HSE06_and_r2SCAN_edges_seconds_on_16_CPUs": 32, "crystals": ["TeO₂ is indexed in P41212, with a = 4.788 Å, c = 7.630 Å, as DFT relaxed it. It started from the Crystallography Open Database's entry 1530871, which PET-MAD relaxed first."], "structure_relaxed_by_PET_MAD": {"cell_angstrom": [[0.0, -9.575, 0.0], [9.008, -4.788, 0.0], [0.0, 0.0, 32.747]], "elements": ["Te", "Te", "O", "O", "O", "O", "O", "O", "Te", "Te", "O", "O", "O", "O", "Te", "Te", "O", "O", "O", "O", "O", "O", "Te", "Te", "Te", "Te", "O", "O", "O", "O", "O", "O", "Te", "Te", "O", "O", "O", "O", "Te", "Te", "O", "O", "O", "O", "O", "O", "Te", "Te", "Te", "Te", "O", "O", "O", "O", "O", "O", "Te", "Te", "O", "O", "O", "O", "Te", "Te", "O", "O", "O", "O", "O", "O", "Te", "Te", "In", "In", "In", "In", "In", "In", "In", "In", "In", "In", "In", "In", "In", "In", "In", "In", "In", "In", "In", "In", "In", "In", "In", "In", "In", "In", "In", "In", "In", "In", "In", "In", "In", "In", "In", "In"], "positions_angstrom": [[2.203, -9.536, 5.586], [2.203, -4.748, 5.586], [0.146, -0.725, 5.708], [0.146, -5.512, 5.708], [3.955, -8.702, 5.5], [3.955, -3.915, 5.5], [6.679, -8.874, 5.995], [6.679, -4.086, 5.995], [5.418, -7.512, 6.303], [5.418, -12.3, 6.303], [1.466, -8.177, 6.652], [1.466, -3.389, 6.652], [2.874, -5.863, 7.036], [2.874, -10.651, 7.036], [8.121, -4.992, 7.188], [8.121, -9.779, 7.188], [6.875, -6.391, 7.422], [6.875, -11.179, 7.422], [0.309, -6.436, 8.345], [0.309, -1.649, 8.345], [4.768, -7.904, 8.042], [4.768, -3.116, 8.042], [2.054, -7.071, 8.329], [2.054, -2.284, 8.329], [5.123, -9.474, 9.475], [5.123, -4.686, 9.475], [2.47, -5.468, 9.624], [2.47, -10.256, 9.624], [6.905, -8.919, 9.65], [6.905, -4.131, 9.65], [0.498, -8.469, 10.205], [0.498, -3.682, 10.205], [8.039, -7.296, 10.493], [8.039, -12.084, 10.493], [4.236, -8.334, 10.691], [4.236, -3.546, 10.691], [5.591, -5.907, 11.192], [5.592, -10.687, 11.207], [1.797, -4.915, 11.322], [1.804, -9.698, 11.324], [0.325, -6.073, 11.644], [0.34, -1.294, 11.639], [2.917, -6.528, 12.209], [2.931, -1.728, 12.214], [7.399, -7.898, 12.206], [7.388, -12.661, 12.206], [4.71, -7.111, 12.341], [4.713, -11.909, 12.339], [7.703, -9.474, 13.566], [7.735, -4.647, 13.553], [5.071, -5.568, 13.863], [5.084, -10.376, 13.925], [0.51, -8.82, 13.65], [0.475, -4.085, 13.695], [3.054, -8.634, 14.351], [3.038, -3.845, 14.292], [1.658, -7.332, 14.657], [1.633, -2.566, 14.625], [6.812, -8.26, 14.815], [6.857, -13.081, 14.828], [8.354, -5.905, 15.211], [8.219, -10.654, 15.291], [4.325, -4.935, 15.472], [4.314, -9.753, 15.524], [3.053, -6.286, 15.849], [2.997, -1.492, 15.865], [5.822, -6.2, 16.556], [5.693, -11.227, 16.642], [0.933, -7.977, 16.268], [0.969, -3.214, 16.262], [7.486, -7.145, 16.352], [7.479, -11.958, 16.469], [10.724, -17.116, 18.295], [8.859, -15.004, 19.174], [6.771, -17.584, 19.627], [10.512, -22.261, 18.386], [5.902, -14.741, 18.788], [11.954, -19.764, 19.26], [8.739, -19.775, 18.94], [13.724, -16.734, 18.663], [12.985, -23.519, 19.42], [8.933, -20.222, 21.927], [8.963, -17.04, 21.807], [5.803, -18.876, 22.125], [8.944, -13.768, 21.909], [5.91, -15.474, 21.973], [11.889, -21.735, 21.891], [6.066, -12.331, 21.481], [12.011, -18.474, 21.949], [11.815, -15.422, 21.872], [10.699, -20.312, 24.548], [10.699, -17.12, 24.548], [7.696, -18.716, 24.548], [10.699, -13.928, 24.548], [7.696, -15.524, 24.548], [13.702, -21.908, 24.548], [7.696, -12.332, 24.548], [13.702, -18.716, 24.548], [13.702, -15.524, 24.548], [9.504, -18.716, 27.247], [9.504, -15.524, 27.247], [6.501, -17.12, 27.247], [9.504, -21.908, 27.247], [6.501, -13.928, 27.247], [12.506, -20.312, 27.247], [6.501, -20.312, 27.247], [12.506, -17.12, 27.247], [12.506, -23.504, 27.247]]}, "structure_relaxed_by_DFT": {"cell_angstrom": [[0.0, -9.575, 0.0], [9.008, -4.788, 0.0], [0.0, 0.0, 32.747]], "elements": ["Te", "Te", "O", "O", "O", "O", "O", "O", "Te", "Te", "O", "O", "O", "O", "Te", "Te", "O", "O", "O", "O", "O", "O", "Te", "Te", "Te", "Te", "O", "O", "O", "O", "O", "O", "Te", "Te", "O", "O", "O", "O", "Te", "Te", "O", "O", "O", "O", "O", "O", "Te", "Te", "Te", "Te", "O", "O", "O", "O", "O", "O", "Te", "Te", "O", "O", "O", "O", "Te", "Te", "O", "O", "O", "O", "O", "O", "Te", "Te", "In", "In", "In", "In", "In", "In", "In", "In", "In", "In", "In", "In", "In", "In", "In", "In", "In", "In", "In", "In", "In", "In", "In", "In", "In", "In", "In", "In", "In", "In", "In", "In", "In", "In", "In", "In"], "positions_angstrom": [[2.203, -9.536, 5.586], [2.203, -4.748, 5.586], [0.146, -0.725, 5.708], [0.146, -5.512, 5.708], [3.955, -8.702, 5.5], [3.955, -3.915, 5.5], [6.679, -8.874, 5.995], [6.679, -4.086, 5.995], [5.418, -7.512, 6.303], [5.418, -12.3, 6.303], [1.466, -8.177, 6.652], [1.466, -3.389, 6.652], [2.874, -5.863, 7.036], [2.874, -10.651, 7.036], [8.121, -4.992, 7.188], [8.121, -9.779, 7.188], [6.875, -6.391, 7.422], [6.875, -11.179, 7.422], [0.309, -6.436, 8.345], [0.309, -1.649, 8.345], [4.768, -7.904, 8.042], [4.768, -3.116, 8.042], [2.054, -7.071, 8.329], [2.054, -2.284, 8.329], [5.123, -9.474, 9.475], [5.123, -4.686, 9.475], [2.47, -5.468, 9.624], [2.47, -10.256, 9.624], [6.905, -8.919, 9.65], [6.905, -4.131, 9.65], [0.498, -8.469, 10.205], [0.498, -3.682, 10.205], [8.039, -7.296, 10.493], [8.039, -12.084, 10.493], [4.236, -8.334, 10.691], [4.236, -3.546, 10.691], [5.571, -5.928, 11.129], [5.585, -10.691, 11.15], [1.796, -4.923, 11.324], [1.801, -9.705, 11.324], [0.327, -6.077, 11.618], [0.365, -1.312, 11.6], [2.909, -6.532, 12.166], [2.944, -1.714, 12.181], [7.404, -7.878, 12.187], [7.367, -12.622, 12.176], [4.703, -7.101, 12.323], [4.725, -11.881, 12.328], [7.717, -9.502, 13.573], [7.679, -4.63, 13.525], [5.046, -5.583, 13.75], [5.066, -10.324, 13.84], [0.467, -8.781, 13.634], [0.492, -4.111, 13.654], [3.027, -8.601, 14.262], [3.083, -3.796, 14.198], [1.61, -7.332, 14.601], [1.643, -2.568, 14.546], [6.844, -8.304, 14.83], [6.729, -13.167, 14.723], [8.368, -5.944, 15.111], [8.214, -10.736, 15.156], [4.359, -4.914, 15.368], [4.289, -9.707, 15.435], [3.082, -6.235, 15.752], [2.998, -1.461, 15.761], [5.851, -6.202, 16.459], [5.652, -11.102, 16.587], [0.986, -7.971, 16.234], [1.026, -3.25, 16.173], [7.518, -7.111, 16.312], [7.482, -11.797, 16.613], [10.754, -17.204, 18.213], [8.921, -15.072, 19.051], [6.804, -17.591, 19.454], [10.445, -22.275, 18.356], [5.986, -14.607, 18.656], [12.071, -19.893, 19.091], [8.87, -19.633, 18.693], [13.667, -16.638, 18.558], [13.003, -23.383, 19.253], [8.768, -20.16, 21.653], [8.773, -16.962, 21.724], [5.716, -18.944, 21.864], [8.752, -13.678, 21.701], [5.728, -15.564, 21.725], [11.734, -21.772, 21.724], [5.769, -12.435, 21.487], [11.72, -18.472, 21.706], [11.632, -15.407, 21.578], [10.694, -20.314, 24.308], [10.694, -17.123, 24.308], [7.691, -18.719, 24.308], [10.694, -13.931, 24.308], [7.691, -15.527, 24.308], [13.696, -21.91, 24.308], [7.691, -12.335, 24.308], [13.696, -18.719, 24.308], [13.696, -15.527, 24.308], [9.498, -18.718, 27.007], [9.498, -15.527, 27.007], [6.496, -17.123, 27.007], [9.498, -21.91, 27.007], [6.496, -13.931, 27.007], [12.501, -20.314, 27.007], [6.496, -20.314, 27.007], [12.501, -17.123, 27.007], [12.501, -23.506, 27.007]]}, "notes_on_the_results": {"warnings": ["The first layer's atoms have moved sideways against one another by 1.1 Å in rms, so that layer has turned or rearranged under the rest of the film, and the results are for that structure. In PET-MAD this placing takes 0.36 J/m² to part, against a median of 0.35 for all 16.", "The ceramic's top, from which the height is taken, is at its highest Te, and 0.29 Å above the bare face's. Of the atoms in its outer 1 Å, 1 of 4 Te has risen by 0.39 Å, 3 of 6 O have risen by 0.13 to 0.27 Å and 1 of 4 Te has sunk by 0.15 Å. The rest have kept their heights within 0.1 Å.", "By PET-MAD's energies of known phases, these two would react, by 0.78 eV an atom. This is their contact before any new phase has grown."]}, "run_times": ["search of a film's placings with PET-MAD (108 atoms): 105 s on 16 vCPUs (Intel Xeon).", "r²SCAN+rVV10 relaxation of a slab, 5 runs (36 to 108 atoms): 27 to 694 s each on 16 vCPUs (AMD EPYC, Intel Xeon).", "r²SCAN+rVV10 levels of a slab (108 atoms): 84 s on 16 vCPUs (Intel Xeon)."]}